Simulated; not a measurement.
{"formula": "AgBiPtS3", "space_group": "P2_12_12_1", "property": "orbital make-up of the electronic states", "method": {"name": "r²SCAN, with Löwdin's projections of the states", "program": "our DFT code", "known_error": "In our tests on 61 crystals, our DFT code and VASP agreed within 0.05 eV on a centre and 1 point on a share nine times in ten, but another choice of orbitals often changes a share by 10 to 60% of itself, and typically moves a centre by 0.1 eV, or by 0.3 for an early metal's d and 0.7 for a metal's p."}, "notes": ["Our DFT code projects the states on free atoms' orbitals, made orthogonal by Löwdin's method, and our own script averages over energy, so counts and shares are approximate.", "A shell's centre is the mean energy of the middle 80% of its filled states, over all its element's atoms, and its marks are the means around their 10% and 90% points. Its count includes its share of the bonds, so a formally empty shell has one too.", "Energies are from the valence-band top, and states are counted down to −12 eV, or −17 for Bi 6s, Bi 6p and S 3p. A shell may have gaps between its marks, so its centre is a mean and needn't be a level. Weight in a distant band can pull a mark far out, and the centre too.", "The shares of the highest filled and the lowest empty state are means over any states that are degenerate with them. Those within 0.3 eV can differ, since a flatter band nearby can outweigh that state.", "The rest of the states lies in shells that aren't named, such as most elements' outer s, or in no orbital, as between the atoms. Most metals' empty p shells aren't projected on, so their neighbours' counts and shares take in part of that weight.", "These states are calculated without spin–orbit coupling, which would split Bi 6p and Pt 5d.", "The remaining notes are on the crystal's structure and ground state.", "r²SCAN puts Cu's and Ag's filled d levels too high, so such a compound's gap is typically 0.6 to 1.1 eV too narrow, and can close.", "With spin–orbit coupling a gap in r²SCAN is usually too narrow, so it needn't be nearer the real one than the gap without."], "caution": "The crystal's structure or ground state is in some doubt; see the notes after the results.", "values": {"filled_shells": {"Ag 4d": {"electrons_per_atom": 9.8, "centre_eV": -3.59, "lower_mark_eV": -5.0, "upper_mark_eV": -1.8}, "Bi 6s": {"electrons_per_atom": 1.9, "centre_eV": -10.69, "lower_mark_eV": -14.4, "upper_mark_eV": -4.8}, "Bi 6p": {"electrons_per_atom": 2.3, "centre_eV": null, "lower_mark_eV": null, "upper_mark_eV": -1.4}, "Pt 5d": {"electrons_per_atom": 8.6, "centre_eV": -3.2, "lower_mark_eV": -5.8, "upper_mark_eV": -1.2}, "S 3p": {"electrons_per_atom": 4.6, "centre_eV": -3.54, "lower_mark_eV": -6.1, "upper_mark_eV": -0.9}}, "shares_within_0.3_eV_of_the_valence_band_top_percent": {"S 3p": 59, "Pt 5d": 18, "Ag 4d": 16, "Bi 6p": 2, "Bi 6s": 1, "the rest": 4}, "shares_within_0.3_eV_of_the_conduction_band_bottom_percent": {"Bi 6p": 36, "S 3p": 28, "Pt 5d": 16, "Ag 4d": 2, "the rest": 18}, "shares_of_the_highest_filled_state_percent": {"S 3p": 61, "Pt 5d": 18, "Ag 4d": 16, "Bi 6p": 1, "the rest": 3}, "shares_of_the_lowest_empty_state_percent": {"Bi 6p": 34, "S 3p": 23, "Pt 5d": 18, "Ag 4d": 2, "the rest": 23}}, "structure": {"cell": {"a": 4.796, "b": 8.052, "c": 13.627}, "sites": [["Ag", "4a", 0.0392, 0.1691, 0.4453], ["Bi", "4a", 0.0677, 0.1635, 0.1279], ["Pt", "4a", 0.0124, 0.5986, 0.7445], ["S", "4a", 0.1961, 0.1076, 0.9127], ["S", "4a", 0.2306, 0.3437, 0.7115], ["S", "4a", 0.1995, 0.5758, 0.9005]], "relaxed_in": "r²SCAN", "starting_structure": "a calculated one from the Open Quantum Materials Database"}, "ground_state": {"method": "r²SCAN", "program": "our DFT code", "energy_above_hull_meV_per_atom": 12, "magnetic_order": "none"}, "notes_on_the_results": {"notes": ["Part of Bi 6p lies far down, among the s bands, which pull its lower mark down to −11.0 eV, and can pull its centre too, which comes out at −4.23 eV, so neither is given as a value.", "The remaining notes are on the crystal's structure and ground state.", "The crystal's relaxation moved far from the starting structure.", "The ground state's band edges weren't searched for again with spin–orbit coupling, so its gap with that may be too wide."]}, "run_times": {"this_property": ["Our DFT code, r²SCAN single point with density of states (24 atoms, 72 k-points, 336-point k-mesh for the density of states): 2.1 min on 16 vCPUs (AMD EPYC)."]}}